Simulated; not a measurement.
{"formula": "Rb3Pr2SmSe6", "space_group": "C2/m", "property": "band gap", "method": {"name": "HSE06, without phonons or spin–orbit coupling", "program": "our DFT code", "known_error": "In our tests on six semiconductors with 4f electrons in the core, HSE06's gap was narrower than the measured one, mostly an edge of absorption, by 0.35 eV on average and by up to 0.6."}, "notes": ["HSE06's band edges were sought on its k-mesh, at points where the ground state's bands lie at or near their edges, and where its own levels pointed to a narrower gap. So a place that symmetry doesn't fix is usually taken from those bands, and is only rough.", "Real 4f levels can lie within the gap, and absorb light below it.", "Coordinates of k are in the reciprocal axes of the conventional cell.", "The remaining notes are on the crystal's structure and ground state.", "Pr and Sm are calculated as trivalent, with their 4f electrons held in the core, so those moments and levels are left out. Their PAW files are pslibrary's, regenerated with an added f projector that was set by agreement with VASP.", "Sm's empty 4f level may really lie below the conduction band, and narrow the gap."], "values": {"band_gap_eV": 2.65, "gap_type": "indirect", "valence_top_at": "Γ", "conduction_bottom_at": "zone-boundary point k = (0, 1, 0)", "least_direct_gap_eV": 3.05, "least_direct_gap_at": "near k = (0.5, 0.39, −0.47)"}, "structure": {"cell": {"a": 7.516, "b": 13.019, "c": 8.3, "beta": 107.57}, "sites": [["Rb", "2a", 0, 0, 0], ["Rb", "4g", 0, 0.3323, 0], ["Pr", "4h", 0, 0.1665, 0.5], ["Sm", "2d", 0, 0.5, 0.5], ["Se", "4i", 0.2399, 0, 0.7041], ["Se", "8j", 0.232, 0.3359, 0.7037]], "relaxed_in": "r²SCAN+rVV10", "starting_structure": "a calculated one from the Alexandria database"}, "ground_state": {"method": "r²SCAN+rVV10", "program": "our DFT code", "energy_above_hull_meV_per_atom": 1, "band_gap_eV": 2.17, "magnetic_order_without_4f_moments": "none"}, "run_times": {"this_property": ["Our DFT code, HSE06 single point with band energies (12 atoms, 3×3×3 k-mesh, bands at 6 k-points): 3.8 min on 16 vCPUs (Intel Xeon)."]}}